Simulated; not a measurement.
{"formula": "MnIrSn", "space_group": "F-43m", "property": "relaxed structure and ground state", "method": {"name": "B3LYP", "program": "dft", "in_general": "The crystal is relaxed with density functional theory in a plane-wave PAW code, using B3LYP, a hybrid functional that was fitted to molecules, with a fifth of exact exchange, with spin. DFT starts from a learned potential's guess (PET-MAD or PET-OMat) where that lies near the starting structure, and from the starting structure too where the guess goes far. A few collinear magnetic orders are tried wherever a moment survives, and the relaxation keeps the starting symmetry unless such an order lowers it. All this is at 0 K, for perfectly ordered crystals, without zero-point energy, spin–orbit coupling, a Hubbard U or long-range dispersion forces. Here r²SCAN relaxes each crystal first and searches its magnetic orders. B3LYP then relaxes it again on a coarser k-mesh, and its energy is corrected to the usual mesh by the change that r²SCAN shows between the two. In HSE06, where we tested it, that leaves an error of about 2 meV per atom in an insulator, and up to 20 in a metal. Where both functionals give a crystal no moments and a gap of over 0.15 eV, and r²SCAN shows that the coarser mesh displaces its structure, that is corrected in the same way.", "caveats": ["In a magnetic alloy or element, B3LYP has several states of the d orbitals, and one of lower symmetry may lie below this one. In our tests in HSE06 one did in four of eight such metals, by 0.04 to 0.21 eV per atom. Opposed spins can themselves lower the symmetry and reach such a state, so the difference between the two orders may be off by as much."]}, "notes": ["In a magnetic alloy or element, B3LYP has several states of the d orbitals, and one of lower symmetry may lie below this one. In our tests in HSE06 one did in four of eight such metals, by 0.04 to 0.21 eV per atom. Opposed spins can themselves lower the symmetry and reach such a state, so the difference between the two orders may be off by as much.", "B3LYP began from r²SCAN's result, and ran on a coarser k-mesh. Its energy is corrected to the usual mesh by the change that r²SCAN shows between the two, which in a metal leaves it uncertain by 5 to 20 meV per atom."], "caution": "Some of these results are doubtful; see the notes after them.", "values": {"volume_Å3_per_atom": 20.31, "density_g_per_cm3": 9.97, "formation_energy_eV_per_atom": -0.407, "band_gap_eV": 0.0, "magnetic_order": "antiferromagnetic", "net_spin_moment_μB_per_formula_unit": 0.0, "largest_atomic_spin_moment_μB": 4.14}, "structure": {"cell": {"a": 6.246}, "sites": [["Mn", "4a", 0, 0, 0], ["Ir", "4c", 0.25, 0.25, 0.25], ["Sn", "4b", 0.5, 0.5, 0.5]], "relaxed_in": "B3LYP", "starting_structure": "a calculated one from the Open Quantum Materials Database", "before_relaxation": {"space_group": "F-43m", "cell": {"a": 6.149}, "sites": [["Mn", "4a", 0, 0, 0], ["Ir", "4c", 0.25, 0.25, 0.25], ["Sn", "4b", 0.5, 0.5, 0.5]]}}, "notes_on_the_results": {"notes": ["Relaxed MnIrSn: space group F-43m, 3 atoms in the primitive cell, 20.31 Å³ per atom, 9.97 g/cm³", "Neighbours: Mn has 4 Ir at 2.70 Å and 6 Sn at 3.12 Å. Ir has 4 Mn at 2.70 Å and 4 Sn at 2.70 Å. Sn has 4 Ir at 2.70 Å and 6 Mn at 3.12 Å.", "Formation energy: −0.407 eV per atom, from antiferromagnetic δ-Mn (space group Im-3m, not its usual form), fcc Ir (space group Fm-3m) and grey Sn (space group Fd-3m).", "Magnetism: antiferromagnetic, with no net moment. Spins are opposed in half of the Mn–Mn pairs at 4.42 Å and in all at 6.25 Å. The spins form alternating (111) layers, 3.6 Å apart. The moments within atomic spheres, whose radii are about 0.4 of each atom's shortest bond and so grow with it, are Mn ±4.14, Ir ±0.05 μB. r²SCAN searched the magnetic orders from six collinear starts, and its best with opposed spins was then relaxed in B3LYP, as were parallel spins. In B3LYP it lies 151 meV per Mn below them, give or take 60 on these k-meshes. In r²SCAN itself, the best order with opposed spins lies 175 meV per Mn below parallel spins.", "This order shifts atoms by up to 0.04 Å, which is averaged out in the structure above.", "r²SCAN had relaxed the crystal to 19.26 Å³ per atom.", "Band gap (B3LYP): none, so it is a metal."]}, "run_times": {"this_calculation": ["The learned potential PET-OMat, first guess at the structure, which DFT may not use (3 atoms): 10 s on 4 vCPUs (AMD EPYC).", "r²SCAN single point, 12 runs (spin-polarised): from 3 s (3 atoms, 6×6×6 k-mesh) to 59 s (12 atoms, 128 k-points, light settings) on 4 vCPUs, summing to 3.8 min.", "r²SCAN single point (12 atoms, 128 k-points, spin-polarised, light settings): 16 s on 16 vCPUs (Intel Xeon).", "r²SCAN relaxation (3 atoms, 9×9×9 k-mesh, spin-polarised, 4 steps): 6 s on 4 vCPUs (AMD EPYC).", "r²SCAN relaxation, 2 runs (spin-polarised): 11 s (6 atoms, 392 k-points, 5 steps) and 17 s (3 atoms, 15×15×15 k-mesh, 4 steps) on 16 vCPUs (Intel Xeon).", "B3LYP single point, 4 runs (spin-polarised): from 85 s (3 atoms, 8×8×8 k-mesh) to 7.6 min (6 atoms, 256 k-points) on 16 vCPUs, summing to 15 min.", "B3LYP relaxation, 2 runs (spin-polarised): 4.0 min (3 atoms, 8×8×8 k-mesh, 5 steps) and 15 min (6 atoms, 256 k-points, 8 steps) on 16 vCPUs.", "Together these used 9.6 vCPU-hours."]}}